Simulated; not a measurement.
{"conductor": "Ir (fcc)", "boundary": "Σ5 (310)[001] symmetric tilt boundary", "disorientation_deg": 36.9, "guest": "Mg", "series": ["The resistance that guests add to the Σ5 (310)[001] symmetric tilt boundary of Ir (fcc)", "The resistance that Mg adds to conductors' grain boundaries"], "method": "Landauer transmission at zero bias between two semi-infinite perfect crystals, from plane-wave PAW DFT in our DFT code, in r²SCAN, PBEsol, LAK (the meta-GGA of Lebeda, Aschebrock and Kümmel) and PBEsol+SOC (with spin–orbit coupling), all on one structure. The junction's potential comes from a slab of 82 atoms, with about 15 Å or more of each crystal, k-points that span 38 Å or more, a Gaussian smearing of 0.1 eV and no search for lower electronic states. Each crystal's potential comes from a bulk run of its own. The plane waves fade out smoothly around 570 eV in r²SCAN, 330 eV in PBEsol, 570 eV in LAK and 330 eV in PBEsol+SOC. The conductance per area, G, is averaged over the electrons' energies at 300 K, with the atoms at rest, and is summed over 815 inequivalent k-points in r²SCAN, which the program refined. With G₁ and G₂ the perfect crystals' ballistic conductances, the specific resistance is 1/G − (1/G₁ + 1/G₂)/2, a formula that takes the arriving electrons' directions to be randomised. 1 fΩ m² is 10⁻¹⁵ Ω m². Those sizes and methods are of the cell with 4.28 guests per nm². The clean boundary has the same cutoffs, in its own repeat.", "structure_found_by": "The clean boundary is flat, ordered and at 0 K. 1,660 trials on interatomic potentials, ranked by the learned potential PET-MAD, proposed its forms. r²SCAN relaxed the best in a periodic bicrystal, whose boundaries are about 14 Å apart, and this is the lowest that ended soundly, or the simplest that ties with it. It was then set between two perfect crystals at r²SCAN's lattice, which were held at the offset of that bicrystal's grains, and r²SCAN relaxed the 20 Å between them again, in a slab with about 7 Å or more of each. At 1.07 guests per nm², a learned potential proposed the guest's sites, r²SCAN relaxed 6 of them, and the lowest sound one was taken. Each denser cell starts from that site in a smaller repeat, with no new search, so it needn't be the lowest form at its coverage, and whether it would form wasn't calculated. Every cell was relaxed as a bicrystal with guests at one of its two boundaries, whose grains could part and slide, and then between perfect crystals as the clean one was. The guests are an ordered array, and not a random one. The dilute guest had no moment over 0.1 μB, so no cell has spin.", "tests": "On 15 ordered grain boundaries in 11 conductors, 25 Å of each crystal in the slab changed the resistance by at most 0.5%. Relaxing a region about 10 Å thicker around each of those boundaries changed its resistance by at most 2%. As a second code, SIESTA with TBtrans repeated 200 of our smaller ordered boundaries in PBEsol, on the same structures and by the same formula. Of those, 95 had a guest, and 183 were drawn at random. It gave no result on 2 more. Our DFT code's whole resistance differed from SIESTA's by a median 1.3%, and by at most 20%. In seven null tests, in which the guest was the host's own atom in a shaken supercell, the resistance came within 1.5% of the clean boundary's, and our margin for a real change is twice that. Without the refined run, what the guests add in the main method moved by a median 0.2% of the clean boundary's resistance, and by at most 3%, in 51 cells of 19 cases. A null test at copper's coherent twin was then 3.6% off, so without that run the margin is 7% at a boundary that reflects under a tenth.", "lab_check": "We found no usable measurement of what a known amount of an impurity adds to a boundary's resistance. On elemental metals' clean boundaries this method missed its lab check, as in earlier studies, since real polycrystals resisted up to several times as much.", "the_dilute_site": {"about": "In r²SCAN, PBEsol and RPBE, on r²SCAN's structures, scaled to each method's lattice, at a fixed length and at 0 K. A negative energy favours the boundary over the guest's lowest site in the bulk. In 20 tests, twice the area moved such an energy by about 0.04 eV on average (3 to 6% of the mean size), and by 0.2 eV at most. The lab check above isn't of these energies.", "sort": "in place of Ir", "distance_from_the_boundary's_plane_A": 0.75, "segregation_energy_eV": {"r²SCAN": -0.62, "PBEsol": -0.71, "RPBE": -0.67}}, "by_coverage": [{"guests_per_nm2": 1.07, "guests'_spacing_along_their_rows_and_between_those_A": [9.8, 9.5], "doubts": ["Some of these results are doubtful; see the notes after them."], "results": {"r²SCAN": {"specific_resistance_fOhm_m2": 0.768, "conductance_per_fOhm_m2": 0.7954, "perfect_crystal's_ballistic_conductance_per_fOhm_m2": 2.04, "percent_of_channels_reflected": 61.1, "program's_estimate_of_the_k_sum's_error_in_the_conductance_percent": 0.8}, "PBEsol": {"specific_resistance_fOhm_m2": 0.756, "conductance_per_fOhm_m2": 0.805, "perfect_crystal's_ballistic_conductance_per_fOhm_m2": 2.06, "percent_of_channels_reflected": 60.9, "program's_estimate_of_the_k_sum's_error_in_the_conductance_percent": 0.9}, "LAK": {"specific_resistance_fOhm_m2": 0.804, "conductance_per_fOhm_m2": 0.769, "perfect_crystal's_ballistic_conductance_per_fOhm_m2": 2.01, "percent_of_channels_reflected": 61.8, "program's_estimate_of_the_k_sum's_error_in_the_conductance_percent": 0.7}, "PBEsol+SOC": {"specific_resistance_fOhm_m2": 0.794, "conductance_per_fOhm_m2": 0.7653, "perfect_crystal's_ballistic_conductance_per_fOhm_m2": 1.95, "percent_of_channels_reflected": 60.8, "program's_estimate_of_the_k_sum's_error_in_the_conductance_percent": 0.9}}, "clean_boundary's_specific_resistance_fOhm_m2": {"r²SCAN": 0.789, "PBEsol": 0.784, "LAK": 0.82, "PBEsol+SOC": 0.826}, "added_resistance_fOhm_m2": {"r²SCAN": -0.021, "PBEsol": -0.028, "LAK": -0.016, "PBEsol+SOC": -0.031}, "added_as_percent_of_the_clean": {"r²SCAN": -3, "PBEsol": -4, "LAK": -2, "PBEsol+SOC": -4}, "agreement": "The change is within our margin of 3% in some of the methods.", "in_r²SCAN": {"guest's_neighbours_within_1.25_times_its_shortest_bonds_A": {"Ir": [2.75, 2.75, 2.8, 2.8, 2.93, 2.93, 2.94, 2.98, 2.98, 3.08, 3.11, 3.23, 3.23, 3.25]}, "widening_over_the_clean_boundary_A": 0.01, "grains'_slide_from_the_start_A": 0.24, "largest_change_in_a_distance_under_3.5_A_from_the_start_A": 0.18, "guest's_Bader_charge_e": 1.66}, "notes_on_the_results": {"doubts": ["In r²SCAN and PBEsol and LAK and PBEsol+SOC this cell or the clean one lacks the second, refined self-consistent run, so their difference is less sure.", "In the transmission's longer slab r²SCAN leaves a force of 0.11 eV/Å on a relaxed atom."]}}, {"guests_per_nm2": 4.28, "guests'_spacing_along_their_rows_and_between_those_A": [3.8, 6.1], "doubts": ["Some of these results are doubtful; see the notes after them."], "results": {"r²SCAN": {"specific_resistance_fOhm_m2": 0.738, "conductance_per_fOhm_m2": 0.8147, "perfect_crystal's_ballistic_conductance_per_fOhm_m2": 2.04, "percent_of_channels_reflected": 60.1, "program's_estimate_of_the_k_sum's_error_in_the_conductance_percent": 0.8}, "PBEsol": {"specific_resistance_fOhm_m2": 0.723, "conductance_per_fOhm_m2": 0.827, "perfect_crystal's_ballistic_conductance_per_fOhm_m2": 2.06, "percent_of_channels_reflected": 59.8, "program's_estimate_of_the_k_sum's_error_in_the_conductance_percent": 0.8}, "LAK": {"specific_resistance_fOhm_m2": 0.772, "conductance_per_fOhm_m2": 0.7885, "perfect_crystal's_ballistic_conductance_per_fOhm_m2": 2.02, "percent_of_channels_reflected": 60.9, "program's_estimate_of_the_k_sum's_error_in_the_conductance_percent": 0.8}, "PBEsol+SOC": {"specific_resistance_fOhm_m2": 0.788, "conductance_per_fOhm_m2": 0.7689, "perfect_crystal's_ballistic_conductance_per_fOhm_m2": 1.95, "percent_of_channels_reflected": 60.6, "program's_estimate_of_the_k_sum's_error_in_the_conductance_percent": 0.9}}, "clean_boundary's_specific_resistance_fOhm_m2": {"r²SCAN": 0.789, "PBEsol": 0.784, "LAK": 0.82, "PBEsol+SOC": 0.826}, "added_resistance_fOhm_m2": {"r²SCAN": -0.051, "PBEsol": -0.061, "LAK": -0.047, "PBEsol+SOC": -0.038}, "added_as_percent_of_the_clean": {"r²SCAN": -6, "PBEsol": -8, "LAK": -6, "PBEsol+SOC": -5}, "agreement": "All 4 methods with a value have it lower the resistance, by 5% to 8%.", "in_r²SCAN": {"guest's_neighbours_within_1.25_times_its_shortest_bonds_A": {"Ir": [2.73, 2.73, 2.87, 2.87, 2.87, 2.87, 3.06, 3.07, 3.09, 3.09, 3.1, 3.1, 3.13, 3.15]}, "widening_over_the_clean_boundary_A": 0.02, "grains'_slide_from_the_start_A": 0.59, "largest_change_in_a_distance_under_3.5_A_from_the_start_A": 0.39, "guest's_Bader_charge_e": 1.66}, "notes_on_the_results": {"doubts": ["From its start at the searched site the grains slid by 0.6 Å, and neighbours' distances changed by up to 0.4 Å. So the boundary has changed its form, and the added resistance includes that.", "In r²SCAN and PBEsol and LAK and PBEsol+SOC this cell or the clean one lacks the second, refined self-consistent run, so their difference is less sure.", "In the transmission's longer slab r²SCAN leaves a force of 0.11 eV/Å on a relaxed atom."]}}], "the_boundary": {"about": "In r²SCAN, for the clean boundary in the periodic bicrystal. A bond joins atoms within 3.28 Å. An atom is disturbed if its neighbours lie, as a root mean square, over a tenth of the shortest bond from their places in either grain.", "lattice_constants_A": [3.845, 3.845, 3.845], "energy_J_m2": 1.66, "excess_volume_A3_per_A2": 0.41, "repeat's_area_A2": 23.4, "the_boundary's_plane_is": "a glide plane", "disturbed_atoms_per_nm2": 34.2, "net_bonds_missing_per_nm2": 25.7, "shortest_distances_A": {"bicrystal": {"Ir–Ir": 2.5}, "bulk": {"Ir–Ir": 2.72}}}, "structure_at_4.28_guests_per_nm2": {"guest's_place_among_the_atoms_between_counted_from_0": 15, "repeat_in_the_plane_A": [[3.845, 0.0, 0.0], [0.0, 6.0794, 0.0]], "lower_crystal": {"fills_the_heights_below_A": 3.846, "vectors_A": [[-3.845, 0.0, 0.0], [0.0, -6.0794, 0.0], [1.9225, -1.8238, 0.6079]], "atoms_A": [["Ir", 2.883, 2.423, 6.582]]}, "atoms_between_A": [["Ir", 2.883, 3.637, 4.155], ["Ir", 0.961, 1.819, 4.755], ["Ir", 2.883, 6.067, 5.37], ["Ir", 0.961, 4.246, 5.969], ["Ir", 2.883, 2.416, 6.588], ["Ir", 0.961, 0.611, 7.188], ["Ir", 2.883, 4.848, 7.788], ["Ir", 0.961, 3.031, 8.406], ["Ir", 2.883, 1.219, 9.031], ["Ir", 0.961, 5.459, 9.582], ["Ir", 2.883, 3.631, 10.259], ["Ir", 0.961, 1.776, 10.856], ["Ir", 2.883, 6.045, 11.405], ["Ir", 0.961, 4.214, 11.951], ["Ir", 0.961, 0.528, 13.177], ["Mg", 2.883, 2.466, 13.168], ["Ir", 0.961, 4.203, 14.4], ["Ir", 2.883, 6.039, 14.944], ["Ir", 0.961, 1.769, 15.499], ["Ir", 2.883, 3.624, 16.093], ["Ir", 0.961, 5.449, 16.766], ["Ir", 2.883, 1.21, 17.319], ["Ir", 0.961, 3.021, 17.948], ["Ir", 2.883, 4.839, 18.565], ["Ir", 0.961, 0.601, 19.16], ["Ir", 2.883, 2.406, 19.765], ["Ir", 0.961, 4.235, 20.383], ["Ir", 2.883, 6.053, 20.979], ["Ir", 0.961, 1.805, 21.595], ["Ir", 2.883, 3.626, 22.202], ["Ir", 0.961, 5.452, 22.813], ["Ir", 2.883, 1.193, 23.41]], "upper_crystal": {"fills_the_heights_above_A": 23.721, "vectors_A": [[3.845, 0.0, 0.0], [0.0, 6.0794, 0.0], [-1.9225, 1.8238, 0.6079]], "atoms_A": [["Ir", 2.883, 6.059, 20.985]]}}, "run_times": ["r²SCAN relaxation between two leads, in our DFT code (56 atoms): 14 s on one H200.", "r²SCAN relaxation of a bicrystal and its third vector, in our DFT code, 2 runs (176 atoms): 140 to 463 s each on 32 vCPUs (AMD EPYC, AMD EPYC 9755).", "r²SCAN relaxation between two leads, in our DFT code, 2 runs (56 to 224 atoms): 116 to 838 s each on 32 vCPUs (AMD EPYC 9755).", "r²SCAN transmission in our DFT code (328 atoms): 428 s on one H100.", "PBEsol transmission in our DFT code (328 atoms): 303 s on one H100.", "LAK transmission in our DFT code (328 atoms): 452 s on one H100.", "PBEsol+SOC transmission in our DFT code, 3 runs (82 to 328 atoms): 127 to 2,424 s each on one H100.", "r²SCAN transmission in our DFT code, 2 runs (82 atoms): 663 to 1,180 s each on 32 vCPUs (AMD EPYC 9755).", "PBEsol transmission in our DFT code, 2 runs (82 atoms): 243 to 437 s each on 32 vCPUs (AMD EPYC).", "LAK transmission in our DFT code, 2 runs (82 atoms): 1,273 to 2,037 s each on 32 vCPUs (Intel Xeon).", "r²SCAN relaxation of a bicrystal and its third vector, in our DFT code, 2 runs (44 atoms): 36 to 147 s each on 16 vCPUs (AMD EPYC 9755, Intel Xeon)."]}